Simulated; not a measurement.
{"material": "amorphous Zr₀.₇Nb₀.₃O₂.₁₅ on SiGe₃", "family": "amorphous insulators on silicon, germanium and other cubic channels", "design": {"channel": "SiGe3", "host": "Zr", "guest": "Nb", "share": 0.3, "nitrogen": 0}, "what": "one periodic stack of amorphous Zr₀.₇Nb₀.₃O₂.₁₅ and SiGe₃(001), with two interfaces", "formula": "Nb12Zr28Ge64O102Si24", "method": "A stack is periodic, with two abrupt interfaces on SiGe₃(001), and has no native oxide, interlayer, hydrogen or fixed charge. The insulator has just enough extra anions to take the electrons of the faces' cut bonds. The channel is an unstrained, ordered cell of eight atoms, and not a random alloy. The insulator was melted and quenched between the faces by the learned potential PET-MAD, with every mass set to 25 u, under restraints that keep the channel whole, its back bonds free of anions, the anions apart and the film unpolarised. Then r²SCAN relaxed it for up to about eight steps at one k-point, with the channel's inner planes held, and lined up the two sides by the potentials at their atoms. The insulator's edges are medians over 6 cells of the glass alone, which PET-MAD quenched and r²SCAN relaxed. They are from PBE0 with 1/ε∞ of exact exchange, in one snapshot of PET-MAD's zero-point and 300 K vibrations. The channel's edges are HSE06's at r²SCAN's lattice, with the valence edge raised as spin–orbit coupling raises r²SCAN's. The code is our DFT code, but for the channel's lattice and spin–orbit shift and the glass's ε∞, which are VASP's.", "check_against_measurements": {"summary": "This method failed its check, against internal photoemission from one group on 12 channels and photoemission from seven groups on silicon. Between channels, a change in the insulator's conduction edge over the channel's valence edge was 0.68 eV off (root mean square), where 0.5 was allowed and predicting no change gives 0.70. A change of insulator was 0.69 eV off for electrons, against 0.64, and 0.87 for holes, against 0.92. Without silica, both were about twice as far off as predicting no change. Against internal photoemission, the conduction edges of insulators other than silica lay 0.5 eV too low on silicon, on average, and 0.5 eV too high on germanium. Barriers for holes were 0.7 eV too high on average, and Al₂O₃'s and HfO₂'s on silicon 0.9 to 2.3 eV too high. Nine of the alloy channels weren't compared, SiGe among them. The channel's gap, which the barrier for electrons subtracts, is unchecked, as are the density, the permittivity and the bonds.", "properties": {}}, "caveats": ["The potential feels no long-range field, and it sets where the ions near the interface end up, and so the interface's dipole. Melting eight pairs again in r²SCAN moved their mean barriers by up to 0.7 eV, and the standard errors leave that out.", "A stack has a gap if r²SCAN gives it over 0.3 eV at its one k-point. The others are averaged in, and the mean is unsound if they are the majority.", "By our own rule, a cell is partly crystallised if its cations' strongest Bragg peak is over half a perfect crystal's. Glassy ones have 0.15 to 0.4 of it, and some lie between.", "The hybrid's gaps of these glasses can miss those of real films by about 2 eV either way. Silica's is 9.9 eV against a measured 8.9 (Afanas'ev and Stesmans, 2000)."], "this_stack": {"electron_barrier_ev": 1.139, "hole_barrier_ev": 3.097, "r2scan_gap_at_one_k_point_ev": 1.173}, "mean_of_all_stacks": {"electron_barrier_ev": 1.269, "hole_barrier_ev": 2.968, "percent_with_a_gap": 100.0}, "partly_crystallised": false, "strongest_bragg_peak_of_the_cations": 0.259, "mean_atom_of_the_channel_faces": {"bonds_to_insulator_anions": 2.0, "bonds_to_insulator_cations": 0.0, "bonds_along_the_face": 0.0, "share_with_under_four_bonds": 0.0}, "largest_force_left_ev_angstrom": 0.052, "quench_ps": 13.8, "structure_from_learned_potential": {"lattice_angstrom": [[11.229, 0.0, 0.0], [0.0, 11.229, 0.0], [0.0, 0.0, 33.099]], "sites_fractional": [["Ge", 0.9697, 0.9866, 0.4271], ["Ge", 0.2639, 0.2691, 0.4247], ["Ge", 0.0096, 0.5331, 0.4261], ["Ge", 0.2297, 0.738, 0.4215], ["Ge", 0.5236, 0.02, 0.4251], ["Ge", 0.7184, 0.2449, 0.4231], ["Ge", 0.4869, 0.4729, 0.4217], ["Ge", 0.7708, 0.7628, 0.4197], ["Ge", 0.3702, 0.1205, 0.3832], ["Ge", 0.371, 0.6192, 0.3821], ["Ge", 0.8665, 0.1293, 0.3838], ["Ge", 0.8786, 0.6272, 0.3766], ["Si", 0.1233, 0.3854, 0.3848], ["Si", 0.1201, 0.8857, 0.3833], ["Si", 0.6194, 0.3735, 0.3759], ["Si", 0.6279, 0.8786, 0.3818], ["Si", 0.2473, 0.9985, 0.3408], ["Si", 0.2464, 0.4977, 0.34], ["Si", 0.7494, 0.0011, 0.34], ["Si", 0.7493, 0.4987, 0.3388], ["Ge", 0.0009, 0.2538, 0.3427], ["Ge", 0.006, 0.7571, 0.3386], ["Ge", 0.4946, 0.2451, 0.3384], ["Ge", 0.5001, 0.7509, 0.3415], ["Ge", 0.1264, 0.1236, 0.2969], ["Ge", 0.3736, 0.3764, 0.2969], ["Ge", 0.1264, 0.6236, 0.2969], ["Ge", 0.3736, 0.8764, 0.2969], ["Ge", 0.6264, 0.1236, 0.2969], ["Ge", 0.8736, 0.3764, 0.2969], ["Ge", 0.6264, 0.6236, 0.2969], ["Ge", 0.8736, 0.8764, 0.2969], ["Ge", 0.0014, 0.9986, 0.2535], ["Ge", 0.2486, 0.2514, 0.2535], ["Ge", 0.0014, 0.4986, 0.2535], ["Ge", 0.2486, 0.7514, 0.2535], ["Ge", 0.5014, 0.9986, 0.2535], ["Ge", 0.7486, 0.2514, 0.2535], ["Ge", 0.5014, 0.4986, 0.2535], ["Ge", 0.7486, 0.7514, 0.2535], ["Ge", 0.3736, 0.1236, 0.2111], ["Ge", 0.3736, 0.6236, 0.2111], ["Ge", 0.8736, 0.1236, 0.2111], ["Ge", 0.8736, 0.6236, 0.2111], ["Si", 0.1264, 0.3764, 0.2111], ["Si", 0.1264, 0.8764, 0.2111], ["Si", 0.6264, 0.3764, 0.2111], ["Si", 0.6264, 0.8764, 0.2111], ["Si", 0.2486, 0.9986, 0.1696], ["Si", 0.2486, 0.4986, 0.1696], ["Si", 0.7486, 0.9986, 0.1696], ["Si", 0.7486, 0.4986, 0.1696], ["Ge", 0.0014, 0.2514, 0.1696], ["Ge", 0.0014, 0.7514, 0.1696], ["Ge", 0.5014, 0.2514, 0.1696], ["Ge", 0.5014, 0.7514, 0.1696], ["Ge", 0.1264, 0.1236, 0.1272], ["Ge", 0.3736, 0.3764, 0.1272], ["Ge", 0.1264, 0.6236, 0.1272], ["Ge", 0.3736, 0.8764, 0.1272], ["Ge", 0.6264, 0.1236, 0.1272], ["Ge", 0.8736, 0.3764, 0.1272], ["Ge", 0.6264, 0.6236, 0.1272], ["Ge", 0.8736, 0.8764, 0.1272], ["Ge", 0.9992, 0.9974, 0.0837], ["Ge", 0.2572, 0.2499, 0.0835], ["Ge", 0.9978, 0.5013, 0.0835], ["Ge", 0.2494, 0.754, 0.0818], ["Ge", 0.5002, 0.0001, 0.0816], ["Ge", 0.7448, 0.2596, 0.0855], ["Ge", 0.4932, 0.5047, 0.0828], ["Ge", 0.7514, 0.7547, 0.0825], ["Ge", 0.3769, 0.1258, 0.0367], ["Ge", 0.3747, 0.6323, 0.0365], ["Ge", 0.8721, 0.1335, 0.0464], ["Ge", 0.8746, 0.6276, 0.0389], ["Si", 0.1368, 0.3847, 0.0454], ["Si", 0.124, 0.8784, 0.0398], ["Si", 0.6226, 0.3832, 0.0432], ["Si", 0.638, 0.8885, 0.0398], ["Si", 0.2251, 0.0188, 0.9994], ["Si", 0.2213, 0.5256, 0.0001], ["Si", 0.742, 0.0396, 0.0009], ["Si", 0.7254, 0.5203, 0.0027], ["Ge", 0.0306, 0.2336, 0.0092], ["Ge", 0.0158, 0.7391, 0.9938], ["Ge", 0.5297, 0.2431, 0.9961], ["Ge", 0.5363, 0.7434, 0.9969], ["O", 0.9694, 0.3, 0.8384], ["O", 0.1191, 0.1142, 0.9887], ["O", 0.4132, 0.8139, 0.8216], ["O", 0.408, 0.0247, 0.871], ["Nb", 0.6462, 0.017, 0.7315], ["O", 0.38, 0.0005, 0.5587], ["O", 0.5773, 0.6152, 0.8752], ["Nb", 0.6282, 0.7268, 0.6509], ["O", 0.7865, 0.5187, 0.7483], ["O", 0.1172, 0.453, 0.8076], ["O", 0.3854, 0.3638, 0.442], ["O", 0.8913, 0.5775, 0.8323], ["Nb", 0.7554, 0.9967, 0.5921], ["O", 0.4385, 0.4598, 0.8044], ["O", 0.2344, 0.446, 0.6451], ["Zr", 0.0458, 0.9635, 0.5274], ["Nb", 0.067, 0.2166, 0.7301], ["O", 0.7715, 0.6082, 0.6287], ["O", 0.6492, 0.6121, 0.8029], ["O", 0.5557, 0.368, 0.7421], ["O", 0.2678, 0.5134, 0.4984], ["Zr", 0.3686, 0.0721, 0.7183], ["Zr", 0.911, 0.0083, 0.9127], ["O", 0.7109, 0.5231, 0.5416], ["O", 0.3785, 0.2557, 0.7069], ["O", 0.6909, 0.8747, 0.77], ["Zr", 0.7273, 0.3399, 0.7462], ["O", 0.877, 0.9703, 0.5567], ["Zr", 0.3061, 0.3505, 0.513], ["Zr", 0.3479, 0.3042, 0.6487], ["O", 0.8124, 0.1055, 0.6298], ["Nb", 0.2759, 0.0547, 0.6066], ["O", 0.4678, 0.3085, 0.5359], ["Zr", 0.9447, 0.4679, 0.7853], ["O", 0.8023, 0.3718, 0.6843], ["O", 0.3358, 0.7646, 0.5419], ["O", 0.8983, 0.0592, 0.8483], ["O", 0.0646, 0.1477, 0.7874], ["O", 0.484, 0.0335, 0.7692], ["O", 0.4734, 0.9608, 0.4719], ["O", 0.7795, 0.4368, 0.9669], ["Zr", 0.3132, 0.7097, 0.6029], ["Zr", 0.214, 0.847, 0.6803], ["O", 0.7021, 0.8517, 0.6168], ["Nb", 0.391, 0.3823, 0.757], ["Zr", 0.4749, 0.6335, 0.8233], ["Nb", 0.8714, 0.2546, 0.6485], ["O", 0.6252, 0.8382, 0.8472], ["O", 0.744, 0.3343, 0.6023], ["O", 0.0139, 0.5414, 0.6572], ["O", 0.6784, 0.0718, 0.8323], ["Nb", 0.1386, 0.2692, 0.8241], ["O", 0.9562, 0.1717, 0.6896], ["Zr", 0.3507, 0.3681, 0.9191], ["Zr", 0.5524, 0.2587, 0.5836], ["O", 0.0477, 0.8946, 0.6874], ["Nb", 0.794, 0.4918, 0.5878], ["O", 0.489, 0.6985, 0.623], ["O", 0.1843, 0.8883, 0.8015], ["O", 0.2764, 0.9638, 0.9581], ["O", 0.7507, 0.3682, 0.8088], ["O", 0.2861, 0.2064, 0.9253], ["O", 0.6406, 0.6236, 0.9833], ["O", 0.9496, 0.83, 0.8511], ["O", 0.752, 0.3351, 0.4639], ["Zr", 0.1588, 0.5468, 0.698], ["Zr", 0.729, 0.5259, 0.8513], ["O", 0.4223, 0.1649, 0.6107], ["O", 0.7475, 0.3681, 0.8846], ["O", 0.6439, 0.1335, 0.983], ["O", 0.8327, 0.7303, 0.7127], ["O", 0.1306, 0.6363, 0.8782], ["Zr", 0.6464, 0.6915, 0.7454], ["O", 0.295, 0.7724, 0.4689], ["Zr", 0.9606, 0.6878, 0.8882], ["O", 0.1888, 0.1067, 0.7229], ["O", 0.2226, 0.2378, 0.4745], ["O", 0.2719, 0.4551, 0.9616], ["Zr", 0.2934, 0.7787, 0.7718], ["O", 0.7755, 0.9039, 0.8958], ["Zr", 0.1984, 0.6699, 0.5122], ["O", 0.2149, 0.3581, 0.8695], ["O", 0.0702, 0.7934, 0.5223], ["O", 0.9218, 0.508, 0.4682], ["Zr", 0.0641, 0.9863, 0.8259], ["Zr", 0.2611, 0.0501, 0.9039], ["Nb", 0.2198, 0.5303, 0.8499], ["O", 0.1815, 0.7129, 0.7289], ["O", 0.202, 0.3529, 0.5616], ["O", 0.2131, 0.1934, 0.63], ["O", 0.7314, 0.678, 0.4611], ["O", 0.54, 0.0632, 0.6929], ["O", 0.1843, 0.1267, 0.8501], ["Zr", 0.5065, 0.9681, 0.8268], ["Zr", 0.9104, 0.8851, 0.7235], ["O", 0.8396, 0.9943, 0.9686], ["O", 0.99, 0.3141, 0.6196], ["O", 0.1398, 0.0401, 0.5733], ["O", 0.8727, 0.8674, 0.4396], ["O", 0.9972, 0.0403, 0.4754], ["O", 0.5944, 0.8179, 0.6954], ["Zr", 0.7874, 0.9207, 0.8277], ["O", 0.922, 0.3122, 0.7557], ["O", 0.5669, 0.5077, 0.4644], ["O", 0.4954, 0.3177, 0.9503], ["O", 0.1906, 0.6054, 0.5741], ["O", 0.4751, 0.6909, 0.7606], ["O", 0.6521, 0.6009, 0.6908], ["O", 0.8603, 0.189, 0.9076], ["O", 0.0842, 0.9846, 0.8949], ["O", 0.6218, 0.132, 0.4424], ["O", 0.2707, 0.2833, 0.785], ["O", 0.7838, 0.9827, 0.7008], ["Zr", 0.8043, 0.2229, 0.8472], ["O", 0.9279, 0.935, 0.7816], ["O", 0.3639, 0.522, 0.8795], ["O", 0.492, 0.3767, 0.6233], ["O", 0.1184, 0.6413, 0.4458], ["O", 0.5345, 0.8012, 0.947], ["O", 0.9903, 0.3008, 0.9631], ["O", 0.2399, 0.6768, 0.6577], ["O", 0.9603, 0.4903, 0.9078], ["Nb", 0.8784, 0.3673, 0.9275], ["O", 0.3293, 0.8919, 0.7266], ["Zr", 0.6493, 0.7657, 0.9029], ["O", 0.1311, 0.3553, 0.7136], ["O", 0.6417, 0.0921, 0.5702], ["Zr", 0.8615, 0.5601, 0.6917], ["Nb", 0.356, 0.918, 0.5108], ["O", 0.2831, 0.6289, 0.8096], ["O", 0.7849, 0.6483, 0.8981], ["O", 0.2186, 0.9835, 0.4977], ["O", 0.3121, 0.006, 0.6631], ["O", 0.9478, 0.4999, 0.5721], ["O", 0.0046, 0.5528, 0.7348], ["O", 0.1244, 0.6225, 0.9856], ["Zr", 0.7398, 0.5092, 0.4808], ["O", 0.2456, 0.8659, 0.615], ["Zr", 0.1121, 0.4514, 0.5998], ["O", 0.7092, 0.1583, 0.7506], ["O", 0.3209, 0.4973, 0.7272], ["O", 0.9771, 0.7732, 0.9428]]}, "structure_after_r2scan": {"lattice_angstrom": [[11.229, 0.0, 0.0], [0.0, 11.229, 0.0], [0.0, 0.0, 33.099]], "sites_fractional": [["Ge", 0.9696, 0.9823, 0.4259], ["Ge", 0.2644, 0.2666, 0.4227], ["Ge", 0.0072, 0.529, 0.4249], ["Ge", 0.2275, 0.7331, 0.4199], ["Ge", 0.5224, 0.0184, 0.4247], ["Ge", 0.7151, 0.2419, 0.4225], ["Ge", 0.4846, 0.4698, 0.4212], ["Ge", 0.7701, 0.7613, 0.4199], ["Ge", 0.37, 0.118, 0.3828], ["Ge", 0.371, 0.6174, 0.3819], ["Ge", 0.8654, 0.1275, 0.3843], ["Ge", 0.8753, 0.6251, 0.3765], ["Si", 0.123, 0.383, 0.3846], ["Si", 0.1205, 0.8837, 0.3832], ["Si", 0.6179, 0.3717, 0.3759], ["Si", 0.628, 0.8778, 0.3825], ["Si", 0.247, 0.9969, 0.34], ["Si", 0.246, 0.4969, 0.3395], ["Si", 0.7488, 0.0003, 0.3399], ["Si", 0.7476, 0.4966, 0.3382], ["Ge", 0.9998, 0.2521, 0.3421], ["Ge", 0.0047, 0.7551, 0.3383], ["Ge", 0.4939, 0.2441, 0.3378], ["Ge", 0.5005, 0.7509, 0.3411], ["Ge", 0.1264, 0.1236, 0.2969], ["Ge", 0.3736, 0.3764, 0.2969], ["Ge", 0.1264, 0.6236, 0.2969], ["Ge", 0.3736, 0.8764, 0.2969], ["Ge", 0.6264, 0.1236, 0.2969], ["Ge", 0.8736, 0.3764, 0.2969], ["Ge", 0.6264, 0.6236, 0.2969], ["Ge", 0.8736, 0.8764, 0.2969], ["Ge", 0.0014, 0.9986, 0.2535], ["Ge", 0.2486, 0.2514, 0.2535], ["Ge", 0.0014, 0.4986, 0.2535], ["Ge", 0.2486, 0.7514, 0.2535], ["Ge", 0.5014, 0.9986, 0.2535], ["Ge", 0.7486, 0.2514, 0.2535], ["Ge", 0.5014, 0.4986, 0.2535], ["Ge", 0.7486, 0.7514, 0.2535], ["Ge", 0.3736, 0.1236, 0.2111], ["Ge", 0.3736, 0.6236, 0.2111], ["Ge", 0.8736, 0.1236, 0.2111], ["Ge", 0.8736, 0.6236, 0.2111], ["Si", 0.1264, 0.3764, 0.2111], ["Si", 0.1264, 0.8764, 0.2111], ["Si", 0.6264, 0.3764, 0.2111], ["Si", 0.6264, 0.8764, 0.2111], ["Si", 0.2486, 0.9986, 0.1696], ["Si", 0.2486, 0.4986, 0.1696], ["Si", 0.7486, 0.9986, 0.1696], ["Si", 0.7486, 0.4986, 0.1696], ["Ge", 0.0014, 0.2514, 0.1696], ["Ge", 0.0014, 0.7514, 0.1696], ["Ge", 0.5014, 0.2514, 0.1696], ["Ge", 0.5014, 0.7514, 0.1696], ["Ge", 0.1264, 0.1236, 0.1272], ["Ge", 0.3736, 0.3764, 0.1272], ["Ge", 0.1264, 0.6236, 0.1272], ["Ge", 0.3736, 0.8764, 0.1272], ["Ge", 0.6264, 0.1236, 0.1272], ["Ge", 0.8736, 0.3764, 0.1272], ["Ge", 0.6264, 0.6236, 0.1272], ["Ge", 0.8736, 0.8764, 0.1272], ["Ge", 0.0011, 0.9942, 0.0842], ["Ge", 0.2593, 0.2472, 0.0839], ["Ge", 0.0001, 0.4984, 0.0839], ["Ge", 0.2517, 0.7495, 0.0818], ["Ge", 0.5019, 0.9972, 0.0819], ["Ge", 0.7477, 0.256, 0.0859], ["Ge", 0.4953, 0.5017, 0.0831], ["Ge", 0.7536, 0.7509, 0.0825], ["Ge", 0.3771, 0.1208, 0.0367], ["Ge", 0.3754, 0.6249, 0.0356], ["Ge", 0.8727, 0.1277, 0.0462], ["Ge", 0.875, 0.6199, 0.0384], ["Si", 0.1367, 0.379, 0.0455], ["Si", 0.1239, 0.8721, 0.0399], ["Si", 0.6231, 0.3771, 0.0437], ["Si", 0.6378, 0.8828, 0.0396], ["Si", 0.2249, 0.0129, 0.0003], ["Si", 0.2228, 0.5155, 0.9996], ["Si", 0.7421, 0.0327, 0.0011], ["Si", 0.725, 0.5119, 0.0026], ["Ge", 0.0314, 0.2274, 0.0099], ["Ge", 0.0186, 0.7288, 0.9944], ["Ge", 0.5308, 0.2366, 0.9972], ["Ge", 0.5372, 0.7367, 0.9971], ["O", 0.9713, 0.2811, 0.8347], ["O", 0.1198, 0.1089, 0.9889], ["O", 0.4162, 0.7898, 0.821], ["O", 0.4076, 0.0026, 0.8701], ["Nb", 0.6456, 0.9895, 0.7296], ["O", 0.3733, 0.9769, 0.5578], ["O", 0.5779, 0.5975, 0.8749], ["Nb", 0.6262, 0.7059, 0.6506], ["O", 0.7861, 0.4917, 0.7471], ["O", 0.12, 0.4281, 0.805], ["O", 0.3864, 0.3579, 0.4416], ["O", 0.892, 0.5545, 0.8303], ["Nb", 0.7496, 0.9735, 0.59], ["O", 0.4413, 0.4368, 0.8016], ["O", 0.2292, 0.4229, 0.6437], ["Zr", 0.0416, 0.949, 0.5254], ["Nb", 0.0654, 0.1909, 0.7273], ["O", 0.7688, 0.5864, 0.6286], ["O", 0.6489, 0.5898, 0.8024], ["O", 0.5567, 0.3401, 0.74], ["O", 0.2578, 0.4975, 0.4975], ["Zr", 0.3686, 0.0473, 0.7166], ["Zr", 0.9126, 0.9926, 0.913], ["O", 0.706, 0.5122, 0.5412], ["O", 0.3768, 0.2308, 0.7048], ["O", 0.6923, 0.8514, 0.7698], ["Zr", 0.7286, 0.3129, 0.7441], ["O", 0.8724, 0.9509, 0.555], ["Zr", 0.3029, 0.3361, 0.5116], ["Zr", 0.3427, 0.2813, 0.6468], ["O", 0.8045, 0.0844, 0.6276], ["Nb", 0.2709, 0.031, 0.6054], ["O", 0.4653, 0.2938, 0.5345], ["Zr", 0.9431, 0.4392, 0.7849], ["O", 0.8019, 0.3474, 0.6825], ["O", 0.331, 0.7457, 0.5406], ["O", 0.9015, 0.04, 0.8486], ["O", 0.0681, 0.1249, 0.7858], ["O", 0.4852, 0.0069, 0.7676], ["O", 0.4695, 0.9538, 0.4707], ["O", 0.774, 0.4275, 0.966], ["Zr", 0.3097, 0.6904, 0.6008], ["Zr", 0.2126, 0.8229, 0.6792], ["O", 0.6993, 0.8297, 0.6162], ["Nb", 0.3931, 0.3577, 0.7545], ["Zr", 0.4734, 0.6081, 0.823], ["Nb", 0.8689, 0.2319, 0.6455], ["O", 0.6275, 0.8217, 0.8473], ["O", 0.7414, 0.315, 0.6001], ["O", 0.012, 0.5194, 0.6559], ["O", 0.681, 0.0525, 0.8315], ["Nb", 0.143, 0.245, 0.8219], ["O", 0.9563, 0.1487, 0.6859], ["Zr", 0.3502, 0.3526, 0.9187], ["Zr", 0.548, 0.2381, 0.5816], ["O", 0.0468, 0.8701, 0.6874], ["Nb", 0.7902, 0.4736, 0.5863], ["O", 0.4848, 0.6806, 0.6238], ["O", 0.1869, 0.8657, 0.8011], ["O", 0.2763, 0.9549, 0.9594], ["O", 0.755, 0.3449, 0.8067], ["O", 0.2894, 0.1896, 0.9241], ["O", 0.6422, 0.6169, 0.9832], ["O", 0.9535, 0.8107, 0.85], ["O", 0.7511, 0.3341, 0.4629], ["Zr", 0.158, 0.5231, 0.6966], ["Zr", 0.7312, 0.5081, 0.8508], ["O", 0.4145, 0.1448, 0.6078], ["O", 0.747, 0.3494, 0.8831], ["O", 0.6447, 0.1277, 0.9833], ["O", 0.8339, 0.7056, 0.7135], ["O", 0.1283, 0.6135, 0.8768], ["Zr", 0.6464, 0.6688, 0.7453], ["O", 0.2941, 0.7605, 0.4681], ["Zr", 0.9621, 0.6725, 0.8885], ["O", 0.1881, 0.0811, 0.7216], ["O", 0.2217, 0.2277, 0.4722], ["O", 0.2695, 0.4428, 0.9606], ["Zr", 0.2949, 0.7546, 0.7706], ["O", 0.7806, 0.8834, 0.8957], ["Zr", 0.1927, 0.6562, 0.5102], ["O", 0.2143, 0.3375, 0.8681], ["O", 0.0648, 0.7787, 0.521], ["O", 0.9216, 0.5052, 0.4678], ["Zr", 0.066, 0.9633, 0.8253], ["Zr", 0.2628, 0.0317, 0.9039], ["Nb", 0.2161, 0.5073, 0.848], ["O", 0.1827, 0.6878, 0.728], ["O", 0.2038, 0.3354, 0.5618], ["O", 0.208, 0.1666, 0.6312], ["O", 0.7313, 0.6777, 0.462], ["O", 0.5399, 0.0386, 0.6913], ["O", 0.184, 0.1047, 0.8496], ["Zr", 0.5064, 0.9459, 0.826], ["Zr", 0.9108, 0.861, 0.7237], ["O", 0.8378, 0.9857, 0.9683], ["O", 0.9864, 0.2927, 0.6165], ["O", 0.1356, 0.0214, 0.5719], ["O", 0.8787, 0.8596, 0.4395], ["O", 0.9966, 0.034, 0.4748], ["O", 0.5982, 0.7988, 0.6957], ["Zr", 0.7891, 0.9025, 0.8277], ["O", 0.9222, 0.2845, 0.7532], ["O", 0.5656, 0.5076, 0.4636], ["O", 0.4936, 0.3078, 0.9508], ["O", 0.185, 0.5882, 0.5727], ["O", 0.4746, 0.6682, 0.7597], ["O", 0.6501, 0.5802, 0.6907], ["O", 0.8633, 0.1743, 0.9069], ["O", 0.0854, 0.965, 0.8956], ["O", 0.6176, 0.1315, 0.4431], ["O", 0.2772, 0.2572, 0.7845], ["O", 0.786, 0.9578, 0.6998], ["Zr", 0.8072, 0.2036, 0.8464], ["O", 0.9284, 0.916, 0.7814], ["O", 0.364, 0.5014, 0.8763], ["O", 0.4897, 0.3531, 0.6224], ["O", 0.1161, 0.6376, 0.4445], ["O", 0.5351, 0.79, 0.9464], ["O", 0.9871, 0.292, 0.9637], ["O", 0.2365, 0.6541, 0.6559], ["O", 0.9549, 0.472, 0.9066], ["Nb", 0.8736, 0.3514, 0.9279], ["O", 0.328, 0.8682, 0.7256], ["Zr", 0.6493, 0.7484, 0.9028], ["O", 0.1319, 0.3292, 0.7125], ["O", 0.6352, 0.0689, 0.5688], ["Zr", 0.8611, 0.5368, 0.6912], ["Nb", 0.3524, 0.9009, 0.5082], ["O", 0.2829, 0.6051, 0.8082], ["O", 0.7862, 0.6324, 0.8962], ["O", 0.2159, 0.9699, 0.4962], ["O", 0.3141, 0.9794, 0.6619], ["O", 0.9434, 0.4812, 0.57], ["O", 0.0047, 0.5239, 0.7336], ["O", 0.1268, 0.6136, 0.9852], ["Zr", 0.7387, 0.5074, 0.4801], ["O", 0.2377, 0.8442, 0.614], ["Zr", 0.1078, 0.4349, 0.598], ["O", 0.7082, 0.1315, 0.7487], ["O", 0.3219, 0.472, 0.7248], ["O", 0.9778, 0.7576, 0.9427]]}, "definitions": "The barrier for holes is the channel's valence edge less the insulator's, and that for electrons is the insulator's conduction edge less the channel's. By our own rule, the glass's valence edge passes over one filled level for every 20 anions, which in oxides usually puts it 0.2 to 0.7 eV under the highest, and with nitrogen can put it further. Its conduction edge passes over up to as many empty levels that are spread over fewer than ten atoms.", "run_times": ["r²SCAN and HSE06 on the channel's crystal in our DFT code (8 atoms): 227 s on 16 vCPUs (AMD EPYC).", "melt, quench and vibrations of the glass with PET-MAD, 6 runs (104 atoms): 1,535 to 2,185 s each on 4 vCPUs (AMD EPYC).", "r²SCAN relaxation of the glass in our DFT code, 6 runs (104 atoms): 171 to 678 s each on 16 vCPUs (AMD EPYC, Intel Xeon).", "levels of the glass in our DFT code, once with HSE06 and twice with dielectric-dependent PBE0, 6 runs (104 atoms): 225 to 460 s each on 16 vCPUs (AMD EPYC, Intel Xeon).", "melt and quench of the insulator on the channel with PET-MAD, 10 runs (230 atoms): 650 to 1,394 s each on 16 vCPUs (AMD EPYC, Intel Xeon).", "r²SCAN relaxation of the stack in our DFT code, 10 runs (230 atoms): 234 to 613 s each on 16 vCPUs (AMD EPYC, Intel Xeon)."]}